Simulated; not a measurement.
{"formula": "Ba2CeS4", "space_group": "Pbam", "property": "effective masses", "method": {"name": "r²SCAN+rVV10 without spin–orbit coupling or phonons, as the bare bands' conductivity masses, averaged over each edge's carriers at 300 K", "program": "The DFT code and BoltzTraP2 26.3.1"}, "notes": ["A carrier's mass is the harmonic mean over directions.", "The distance to the next band is the least at one k-point, among the states within 0.1 eV of the edge.", "A density-of-states mass gives the effective density of states at 300 K, and can lie under the conductivity mass where a band isn't parabolic.", "Values are capped at 50 mₑ. A heavier mass is only rough, and the interpolation's noise can make it far too light.", "Coordinates of k are in the reciprocal axes of the conventional cell.", "The remaining notes are on the crystal's structure and ground state.", "r²SCAN leaves the 4f electron of trivalent Ce at the Fermi level, which can make an insulator a metal. A partly filled 4f shell has several states in r²SCAN, and a calculation can end in one that is up to 0.1 eV per atom above the lowest.", "The gap in r²SCAN+rVV10 is typically 20 to 30% too narrow, by our tests."], "caution": "Some of these results are doubtful; see the notes after them.", "values": {"electron_mass_mₑ": "over 50", "electron_masses_by_direction_mₑ": {"along c": 24, "along a": "over 50", "along b": "over 50"}, "electron_density_of_states_mass_mₑ": 37, "effective_density_of_conduction_states_at_300_K_per_cm3": 5.5e+21, "conduction_bottom_at": "zone-boundary point k = (0.5, 0.5, 0)", "distance_to_the_next_conduction_band_eV": 0.0, "hole_mass_mₑ": 3.1, "hole_masses_by_direction_mₑ": {"along b": 2.3, "along c": 2.9, "along a": 4.8}, "hole_density_of_states_mass_mₑ": 4.0, "effective_density_of_valence_states_at_300_K_per_cm3": 2e+20, "valence_top_at": "Γ", "distance_to_the_next_valence_band_eV": 0.0}, "structure": {"cell": {"a": 7.717, "b": 12.336, "c": 4.35}, "sites": [["Ba", "4g", 0.08, 0.3193, 0], ["Ce", "2b", 0, 0, 0.5], ["S", "4g", 0.2164, 0.0509, 0], ["S", "4h", 0.1343, 0.8016, 0.5]], "relaxed_in": "r²SCAN+rVV10", "starting_structure": "a calculated one from the Alexandria database"}, "ground_state": {"method": "r²SCAN+rVV10", "program": "dft", "energy_above_hull_meV_per_atom": 6, "magnetic_order": "none"}, "notes_on_the_results": {"notes": ["The conduction band comes within 0.02 eV of its bottom at Γ too.", "Electrons, whose edge lies at the zone-boundary point k = (0.5, 0.5, 0): 24.0 mₑ along c, 190 along a and 240 along b, with a harmonic mean of 59. Their band comes within 0.02 eV of that edge at Γ, where the gap counts as direct. Their density-of-states mass, with all bands and valleys, is 36.5 mₑ. Two bands meet at the edge, to within 5 meV.", "HSE06 puts the conduction bottom at zone-boundary point k = (0.5, 0.5, 0.5), so the electrons' masses may differ from these.", "The conduction band may be cerium's 4f, which r²SCAN misplaces.", "A check of the slopes at some points suggests that the interpolation makes the holes about 9% too heavy.", "The remaining notes are on the crystal's structure and ground state.", "Its Ce comes out tetravalent, with no moment, which is doubtful in a compound without N, O, F or Cl: in our tests Ce was trivalent in all 30 such compounds that had a gap and a measured structure, though most of their formulas ask for that. So the real crystal, if it exists, may have moments on Ce, and then a narrower gap or none, whatever the method's usual error."], "on_the_method": {"known_error": "We have no test on bands as narrow as its electrons' and holes', whose masses depend strongly on the functional, and whose real carriers often hop as small polarons."}}, "run_times": {"this_property": ["r²SCAN+rVV10 single point with band energies, 6 runs (14 atoms, 30 k-points): from 13 s (bands at 36 k-points) to 21 s (bands at 320 k-points) on 16 vCPUs, summing to 94 s.", "r²SCAN+rVV10 single point with band energies (14 atoms, 30 k-points, bands at 1 k-point): 9 s on 4 vCPUs (Intel Xeon).", "BoltzTraP2, band interpolation and Boltzmann transport (14 atoms, 20 bands, 565 irreducible k-points): 14 s on 4 vCPUs (AMD EPYC).", "Together these used 27 vCPU-minutes."]}}